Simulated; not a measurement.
{"series": "CH2C(C)CH*, on the clean faces of conductors", "what_changes": "the face", "about": "These values are gathered from the members' own records, and the series may have further members that aren't given here. A pair of members is compared in the methods that have both. The methods disagree on it if two put it in opposite orders, each by more than any stated margin, and it's otherwise too close to tell if one is within that margin. Signs are counted likewise. A percentage is null where the mean size is within the margin. Agreement between methods doesn't show that they're right.", "quantities": [{"quantity": "the energy of 4 CH4(g) → CH2C(C)CH* + 6.5 H2(g), in eV", "methods_and_checks": ["Plane-wave PAW DFT. rev-vdW-DF2 made the structures and vibrations, from starts that learned potentials proposed, and r²SCAN+rVV10, optB88-vdW and RPBE are single points on those structures. optB88-vdW is close kin to rev-vdW-DF2, so their agreement shows little, and RPBE has no dispersion, so it binds large fragments too weakly. A star marks what is adsorbed. Each fragment is alone in its cell on a clean face, where a film that grows is crowded and rough. Energies are electronic, with no zero-point energy unless they say so. Against 9 binding energies of H, O and small molecules on Ru, Rh and Ir, derived from measurements, the mean absolute error was 0.33 eV (29% of the mean size) in rev-vdW-DF2, 0.49 (43%) in r²SCAN+rVV10, 0.33 (29%) in optB88-vdW and 0.29 (25%) in RPBE. In rev-vdW-DF2, all of them were too strong. RPBE's error is mostly that of NH₃ and two alkanes, which it binds too weakly or not at all. In rev-vdW-DF2, 7 differences between them of over 0.2 eV (0.61 on average) were 25% off, and 100% had the right sign. So rev-vdW-DF2 missed our pass mark (0.2 eV and 25%, with differences under 50% off and 85% right in sign). Trends between faces are barely tested. No measured case had a halogen, a precursor or a large ligand, or was on Mo or a compound."], "members": [{"member": "CsCl-type RuSi(110)", "rev-vdW-DF2": 5.6, "r²SCAN+rVV10": 6.15, "optB88-vdW": 5.67, "RPBE": 7.17}, {"member": "D0₂₃-ZrAl₃(110)", "rev-vdW-DF2": 4.42, "r²SCAN+rVV10": 5.06, "optB88-vdW": 4.34, "RPBE": 5.66}, {"member": "Mo(111)", "rev-vdW-DF2": 3.02, "r²SCAN+rVV10": 3.37, "optB88-vdW": 3.18, "RPBE": 4.53}, {"member": "Ru(0001)", "rev-vdW-DF2": 3.92, "r²SCAN+rVV10": 4.31, "optB88-vdW": 4.07, "RPBE": 5.41}, {"member": "Ru(10-11)", "rev-vdW-DF2": 3.2, "r²SCAN+rVV10": 3.53, "optB88-vdW": 3.42, "RPBE": 4.76}, {"member": "Ru(10-15)", "rev-vdW-DF2": 3.32, "r²SCAN+rVV10": 3.69, "optB88-vdW": 3.45, "RPBE": 4.81}, {"member": "RuAl(100)", "rev-vdW-DF2": 5.83, "r²SCAN+rVV10": 6.69, "optB88-vdW": 5.73, "RPBE": 7.01}, {"member": "RuAl(110)", "rev-vdW-DF2": 4.61, "r²SCAN+rVV10": 4.94, "optB88-vdW": 4.74, "RPBE": 5.95}, {"member": "tetragonal MoSi₂(112)", "note": "It moves an atom of the slab by 0.79 Å, so it doesn't simply lie on the face as that was cut.", "rev-vdW-DF2": 4.13, "r²SCAN+rVV10": 4.62, "optB88-vdW": 4.13, "RPBE": 5.5}, {"member": "ε-TaN(10-11)", "rev-vdW-DF2": 3.97, "r²SCAN+rVV10": 4.41, "optB88-vdW": 3.97, "RPBE": 5.39}, {"member": "η₂-CuAl(001)", "rev-vdW-DF2": 5.63, "r²SCAN+rVV10": 6.37, "optB88-vdW": 5.45, "RPBE": 6.87}, {"member": "θ-CuAl₂(101)", "rev-vdW-DF2": 5.17, "r²SCAN+rVV10": 5.74, "optB88-vdW": 5.08, "RPBE": 6.58}], "agreement": {"margin": 0.05, "all methods but RPBE": {"on_each_member's_sign": {"agree": 12, "disagree": 0}, "on_each_pair's_order": {"agree": 62, "disagree": 3, "too_close_to_tell": 1}}, "all methods": {"on_each_member's_sign": {"agree": 12, "disagree": 0}, "on_each_pair's_order": {"agree": 61, "disagree": 4, "too_close_to_tell": 1}}, "r²SCAN+rVV10 against rev-vdW-DF2": {"on_each_member's_sign": {"agree": 12, "disagree": 0}, "on_each_pair's_order": {"agree": 63, "disagree": 1, "too_close_to_tell": 2}, "mean_difference": 0.505, "mean_absolute_difference_as_percent_of_the_mean_size": 11.5, "mean_absolute_difference_in_changes_between_members_as_percent_of_their_mean_size": 16.9}, "optB88-vdW against rev-vdW-DF2": {"on_each_member's_sign": {"agree": 12, "disagree": 0}, "on_each_pair's_order": {"agree": 63, "disagree": 0, "too_close_to_tell": 3}, "mean_difference": 0.0342, "mean_absolute_difference_as_percent_of_the_mean_size": 2.5, "mean_absolute_difference_in_changes_between_members_as_percent_of_their_mean_size": 12.9}, "RPBE against rev-vdW-DF2": {"on_each_member's_sign": {"agree": 12, "disagree": 0}, "on_each_pair's_order": {"agree": 62, "disagree": 1, "too_close_to_tell": 3}, "mean_difference": 1.4, "mean_absolute_difference_as_percent_of_the_mean_size": 31.8, "mean_absolute_difference_in_changes_between_members_as_percent_of_their_mean_size": 13.2}}}]}